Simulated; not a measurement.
{"formula": "Mg3SeS2", "space_group": "Immm", "property": "refractive index and optical absorption", "method": {"name": "r²SCAN by independent particles, moved to HSE06's gap, without excitons, local fields, phonons or spin–orbit coupling", "program": "dft", "known_error": "In our tests on 54 crystals with direct gaps over 1.2 eV, it missed the refractive index measured below the gap by 3% on average, while Abbe numbers were about a quarter too high, and absorption near the edge was often only half the measured."}, "notes": ["The onsets share the error of HSE06's gap. In our tests on 150 semiconductors to which it gave 1 to 4 eV, HSE06 missed the measured gap by 0.3 eV on average, and was up to about 1 eV too narrow in ionic ones.", "Coordinates of k are in the reciprocal axes of the conventional cell.", "The remaining notes are on the crystal's structure and ground state.", "The gap in r²SCAN is typically 20 to 30% too narrow, by our tests."], "structure": {"cell": {"a": 3.74, "b": 5.301, "c": 11.234}, "sites": [["Mg", "2a", 0, 0, 0], ["Mg", "4i", 0, 0, 0.3255], ["Se", "2d", 0.5, 0, 0.5], ["S", "4j", 0.5, 0, 0.1666]], "relaxed_in": "r²SCAN", "starting_structure": "a calculated one from the Alexandria database"}, "values": {"refractive_index_at_long_wavelengths": 2.3, "electronic_permittivity": 5.27, "refractive_index_at_589_nm": 2.38, "birefringence_at_long_wavelengths": 0.001, "birefringence_at_589_nm": 0.002, "abbe_number": 22, "onset_of_direct_absorption_at_1_per_μm_eV": 4.41, "onset_above_band_gap_eV": 1.19, "onset_of_direct_absorption_at_10_per_μm_eV": 5.13, "direct_absorption_at_589_nm_per_μm": 0, "efficiency_of_an_ideal_solar_cell_0.5_μm_thick_by_direct_absorption_percent": 0.2}, "ground_state": {"method": "r²SCAN", "program": "dft", "energy_above_hull_meV_per_atom": 15, "magnetic_order": "none"}, "notes_on_the_results": {"notes": ["Every transition is moved up by 0.25 eV, which makes the least direct gap 3.23 eV, as in HSE06. That is also its band gap, to within 0.02 eV.", "The transition across r²SCAN's least direct gap, at the zone-boundary point k = (0, 0, 1), is weak: its Kane energy 2|p|²/m is 0.17 eV, as a mean over polarisations (0.51 along a, 0.00 along b and 0.00 along c). The first transition at that point whose mean Kane energy is 1 eV or more lies 1.88 eV higher.", "Direct absorption that is under 1 per μm, but can still matter in a thick piece, begins at the least direct gap of 3.23 eV.", "Some polarisation reaches 1 per μm at 4.30 eV, and at 4.47 eV all of them do, a spread of 0.17 eV. By axis, it is first reached at 4.30 eV along a, 4.45 eV along b and 4.47 eV along c.", "Up to 10 eV, the mean ε₂, smoothed, has peaks of 16 at 6.8 eV and 10 at 8.2 eV."]}, "run_times": {"this_property": ["HSE06 single point with band energies (6 atoms, 72 k-points, bands at 1 k-point): 14 s on 16 vCPUs (AMD EPYC).", "r²SCAN single point with independent-particle optics, 2 runs (6 atoms, 144 k-points): 5 s (1 k-point for the optics, 12 empty bands) and 38 s (23 empty bands) on 4 vCPUs (AMD EPYC).", "Together these used 6.6 vCPU-minutes."]}}